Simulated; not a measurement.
{"formula": "NiSe2", "space_group": "P-3m1", "property": "relaxed structure and formation energy", "method": {"name": "r²SCAN+rVV10", "program": "dft", "known_error": "On layered crystals in our tests, it missed measured formation enthalpies by 0.08 eV per atom and volumes by 1.9% on average. Its competing phases and elements may have used any of our builds. Put on one zero, their energies agreed within 0.13 meV per atom in nine of ten, but about one magnetic run in fifty ended in another state."}, "notes": ["The hull is built from a list of measured and predicted phases of these elements, in the same method. Most of those were relaxed by a learned potential and then loosely by DFT, which in a few left the potential's cell as it was.", "In our tests the cohesive energies of 22 transition metals missed by 0.4 eV per atom on average, and a compound carries its elements' errors in proportion.", "The states at the Fermi level are averaged over about 0.1 eV.", "The formation energy is relative to ferromagnetic fcc Ni and trigonal Se."], "structure": {"cell": {"a": 3.545, "c": 4.973}, "sites": [["Ni", "1a", 0, 0, 0], ["Se", "2d", "1/3", "2/3", 0.2454]], "relaxed_in": "r²SCAN+rVV10", "before_relaxation": {"source": "a calculated one from the Alexandria database", "space_group": "C2/m", "cell": {"a": 6.351, "b": 3.566, "c": 5.112, "beta": 98.45}, "sites": [["Ni", "2a", 0, 0, 0], ["Se", "4i", 0.3644, 0, 0.2394]]}}, "values": {"formation_energy_eV_per_atom": -0.341, "energy_above_hull_meV_per_atom": 5, "cohesive_energy_eV_per_atom": 3.78, "band_gap_eV": 0.0, "states_at_fermi_level_per_eV_per_atom": 0.43, "unenhanced_sommerfeld_coefficient_mJ_per_K2_per_mol_of_atoms": 1.01, "density_g_per_cm3": 6.65, "volume_Å3_per_atom": 18.04, "magnetic_order": "none", "dimensions_of_bonding": 2, "is_polar": false, "nearest_neighbours_Å": {"Ni–Se": 2.38}, "neighbours": {"Ni": "6 Se at 2.38 Å [NiSe₆ octahedron, angles 84 to 96°]", "Se": "3 Ni at 2.38 Å"}, "shortest_distances_of_other_pairs_Å": {"Ni–Ni": 3.54}, "lowest_mixture_of_other_formulas": [{"formula": "Ni5Se8", "space_group": "F-43m", "share_of_atoms": 0.542, "formation_energy_eV_per_atom": -0.344, "structure_is_from": "Alexandria"}, {"formula": "Ni3Se8", "space_group": "R-3", "share_of_atoms": 0.458, "formation_energy_eV_per_atom": -0.257, "structure_is_from": "Alexandria"}], "energy_above_that_mixture_meV_per_atom": -37}, "measured": ["Measured on NiSe2 (Pa-3): Sommerfeld coefficient 2.83 mJ/(K² mol of atoms) (give or take 1, by heat capacity).", "Measured on NiSe2 (pyrite, Pa-3): density 6.72 g/cm³ (powder, 298 K, pycnometry).", "Measured on NiSe2 (Pa-3): density 6.7948 g/cm³ (300 K).", "Measured on NiSe2 (pyrite, Pa-3): density 6.792 g/cm³ (powder, X-ray).", "Measured on NiSe2 (Pa-3): formation enthalpy -108.78 kJ/mol.", "Measured on NiSe2 (Pa-3): formation enthalpy -115.5 kJ/mol (298.15 K, direct reaction calorimetry).", "Measured on NiSe2 (Pa-3): volume 17.67 Å³/atom (diffraction).", "Measured on NiSe2 (Pa-3): volume 17.65 Å³/atom (diffraction)."], "notes_on_the_results": {"notes": ["DFT reaches this structure both by itself and after a learned potential has taken the relaxation's first steps. No distortion of lower symmetry was looked for, except any that an order of spins or orbitals brings, so the crystal may be unstable against one.", "The crystal's relaxation began in space group C2/m with 3 atoms in the primitive cell, and ended within 0.03 Å of the higher symmetry of space group P-3m1.", "Through its 6 Se, Ni shares edges with 6 Ni.", "The strongest bonds, judged by their lengths, form layers, and the shortest contact between those is Se–Se at 3.26 Å.", "The crystal lies 5 meV per atom above another structure of this formula, a measured one (COD 1537617) in space group Pa-3. That structure has a formation energy of −0.346 eV per atom and 17.9 Å³ per atom, and is listed with 12 atoms in its primitive cell. On its own mesh of k-points, that structure's gap is zero in r²SCAN+rVV10 (a full calculation may find another magnetic order, and a gap that differs by about 1 eV).", "The relaxed crystal is itself among the listed phases, one built by analogy with a form of PtSe₂.", "No lower state came from starting with parallel or opposed spins."]}, "run_times": {"relaxation_and_ground_state": ["The learned potential PET-OMat, first guess at the structure, which DFT may not use (3 atoms): 7 s on 4 vCPUs (AMD EPYC).", "r²SCAN+rVV10 single point, 9 runs: from 7 s (3 atoms, 600 k-points, light settings) to 14 s (6 atoms, 300 k-points, spin-polarised, light settings) on 4 vCPUs, summing to 95 s.", "r²SCAN+rVV10 single point (6 atoms, 300 k-points, spin-polarised, light settings): 6 s on 16 vCPUs (AMD EPYC).", "r²SCAN+rVV10 relaxation, 4 runs (3 atoms): from 8 s (672 k-points, 6 steps) to 20 s (3,840 k-points, 6 steps) on 16 vCPUs (AMD EPYC), summing to 57 s.", "r²SCAN+rVV10 relaxation, 3 runs (3 atoms, 288 k-points, spin-polarised): from 17 s (5 steps) to 23 s (7 steps) on 4 vCPUs (AMD EPYC), summing to 63 s.", "r²SCAN+rVV10 single point with band energies (3 atoms, 768 k-points, bands at 1,014 k-points): 8 s on 16 vCPUs (AMD EPYC).", "Together these used 30 vCPU-minutes."]}}